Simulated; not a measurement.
{"subject": "A step of wet etching: the Si–N bond of Si(NH₂)₂F–NHSiH₃, attacked in water by water, helped by NH₄⁺, with 3 further water molecules", "context": "The cluster is a free molecule that stands for one site of silicon nitride, with no lattice to hold it. The etchant is met in ammonium salts. Clusters and etchants are crossed systematically, so this needn't be a workable etch, and one step's rate isn't a film's etch rate.", "cluster_smiles": "N[Si:1](N)(F)[NH:2][SiH3]", "etchant_smiles": "[OH2:3].[NH4+]", "numbered_atoms": "1 is the centre, 2 leaves it, and 3 or an atom like it attacks. Protons on N, O, S and halogens are free to move, so the names are of the starting forms.", "total_charge": 1, "method": {"search": "A learned potential (OrbMol-v2), with a correction for the solvent that we fitted to DFT, searched at random for the complexes, intermediates and saddles, with protons passing directly or by way of the other molecules. It kept only paths on which the named etchant breaks the named bond, though a water may bind the centre too, and which leave the cluster's other bonds whole. So an attack by another of the molecules, on another bond or on a capping group may be faster. Most of that search ran on a quicker network that we taught to copy the potential, which then refined the lowest. All structures are closed shells, so no path by way of radicals, or of the solid's own electrons and holes, was searched.", "structures_and_vibrations": "B3LYP-D4 in PySCF, in a C-PCM continuum of water with SMD's radii (but at least 2 Å for metals), then converged the lowest candidates, followed each saddle downhill to both its ends by relaxations in short steps, and gave the vibrations, by differences of its forces. Its basis is def2-SVP on H to F, and def2-TZVP on heavier atoms without the main groups' f functions, with diffuse functions on N, chalcogens and halogens. Every structure, vibration and energy here is from DFT or beyond. ", "energies": "Final energies are single points by PySCF, in the def2-TZVPD basis with density fitting, in SMD's continuum of water at 25 °C, with SMD18's radii for Br and I and at least 2 Å for each metal. Elements past Kr have def2's scalar-relativistic core potentials, and there is no other relativity, no spin–orbit coupling and no counterpoise correction. The second continuum is C-PCM, with 1.2 times the van der Waals radii (1.32 Å for H, and at least 2.4 Å for metals) and no surface tensions. The values in a vacuum are on the same structures. There most ions with two or more negative charges don't bind their last electrons, which only the basis holds in. CCSD(T) is a composite estimate of its basis limit in a vacuum, with ωB97M-V's solvation energy added: Hartree–Fock in quadruple zeta, MP2's correlation extrapolated from triple and quadruple zeta (both by PySCF), and Psi4's DLPNO-CCSD(T) less its local MP2 in triple zeta, with its normal cut-offs, but for a tight one on pairs and looser ones on triples. The bases are jun-cc-pV(n+d)Z for H, B to F and Al to Cl, cc-pwCVnZ for the d block, and aug-cc-pwCVnZ less its highest diffuse shell for the heavier p block, with core potentials from Cu on. The d block's outer cores and the heavier p block's d shells are correlated, and other cores are frozen. On 14 small reactions of ours, the local approximation was 0.014 eV (0.6% of their mean size) from canonical CCSD(T) on average, and at most 0.04 eV (3%), and bound every complex a little too weakly.", "charges_and_bond_orders": "Charges, Wiberg's bond orders (both in intrinsic atomic orbitals) and frontier levels are ωB97M-V's in SMD. Atoms are numbered by their lines in that point's own structure, and angles are in degrees.", "free_energies": "A free energy adds to each method's energy the zero-point and thermal terms of a rigid rotor and harmonic oscillator, with Grimme's free-rotor entropy for soft modes, at 1 mol/L. Each state is the lowest arrangement that was found for it, with no symmetry number or entropy of conformers, so values are for one bond. Changes of conformer and of hydrogen bonds, the moves of protons away from an intermediate's centre or within the reactants' and products' complexes, and a metal's uptake of water are all taken to be fast.", "barriers_and_rates": "The barrier is the largest rise in free energy along the path, from the separate reactants, their complex, or any intermediate that is reached before that rise's top. B3LYP-D4, with estimated thermal terms, judges which minima off the path are so reached. But where such a minimum seemed deep enough to raise the barrier, and its way in lay within about 30 kJ/mol of that top, ωB97M-V at 25 °C settles it for all methods. Every method's barrier is along the path that is lowest by ωB97M-V, which needn't be its own lowest. Rates are Eyring's, with no tunnelling or recrossing. The continuum is that of pure water at 25 °C at every temperature, which is a rough stand-in for a hot or concentrated bath, and its own entropy is counted in the energy. Bringing molecules together costs a gas's entropy here, so a barrier from the separate reactants probably grows too fast with temperature, by roughly 15 kJ/mol in 100 K, and these rates give no reliable activation energy."}, "known_errors": "These calculations missed their check against measurements, in every method. On 31 measured rates of molecules in water, ωB97M-V's barriers are 13 kJ/mol (17%) off on average, which is over a hundredfold in rate. It orders 49 of 53 clearly different pairs of molecules' rates rightly, but its differences are about as far off as the measured ones are large. Against 19 etch rates of Si, Ge and their compounds, each taken as one site's barrier, it's 27 kJ/mol (30%) off, and orders only 16 of 21 clear pairs rightly, so it doesn't predict selectivities. Its 22 activation energies are 30 kJ/mol (51%) too low on average. No molecule tested an oxidation, fluoride's attack on Si, or any bond of Si or Ge but Si–O, and nothing tested HfO₂, ZrO₂, a low-k film or any III–V compound but AlN. For Si–N bonds, ωB97M-V's barriers are 38 kJ/mol (40%) too low on average against six etch rates of silicon nitride, and they wrongly make it faster than silica in dilute HF. Water's own path also runs in such a bath, so a barrier above water's doesn't mean that this etchant slows the step. In our own tests, three new searches in place of the one, with an earlier and less thorough way of following them up, moved 102 barriers by 4 kJ/mol (6%) on average, 13 of them by over 10, and by at most 26. Converging and vibrating the structures again in a triple-zeta basis on every atom moved 21 smaller cases' barriers by 1.2 kJ/mol (1.4%) on average, and by at most 4. The forces leave out the grid's response. Adding it, on a finer grid, moved 34 structures' free energies by 0.3 kJ/mol on average (0.4% of a typical barrier), and by at most 3.", "separate_reactants": {"about": "The zero of every level is the cluster alone at 1 mol/L, and the etchant together with its waters at 1 mol/L, each in the continuum. The etchant's waters are arranged as in a further search, for forms with fewer hydrogen bonds, whose softer vibrations lower the free energy. ", "cluster": {"centre": "Si2", "centre's_charge": 1.85, "centre's_neighbours": [{"atoms": "Si2–N5", "group": "NH(Si), which leaves", "length_ang": 1.715, "bond_order": 0.76, "charge": -1.21, "hydrogen_bonds_accepted": 0}, {"atoms": "Si2–N1", "group": "NH₂", "length_ang": 1.704, "bond_order": 0.82, "charge": -1.06, "hydrogen_bonds_accepted": 0, "angle_from_the_leaving_atom": 121}, {"atoms": "Si2–N3", "group": "NH₂", "length_ang": 1.691, "bond_order": 0.86, "charge": -1.05, "hydrogen_bonds_accepted": 0, "angle_from_the_leaving_atom": 106}, {"atoms": "Si2–F4", "group": "F", "length_ang": 1.635, "bond_order": 0.59, "charge": -0.6, "hydrogen_bonds_accepted": 0, "angle_from_the_leaving_atom": 104}], "highest_filled_eV": -9.524, "lowest_empty_eV": 0.815}, "etchant_with_its_waters": {"molecules": "NH₄⁺ + 4 H₂O", "highest_filled_eV": -11.827, "imaginary_modes_counted_as_real_per_cm": ["42i", "26i", "24i"]}}, "mechanism": "associative: the centre takes a new group, and the bond breaks afterwards", "lowest_path_found": [{"point": "the reactants' complex", "molecules": "Si₂H₈N₃F + NH₄⁺ + 4 H₂O", "free_energy_at_25_C_kJ_per_mol": {"ωB97M-V": 36.0, "PBE0-D3(BJ)": 23.4, "r²SCAN-D4": 22.6, "LC-ωPBE-D3(BJ)": 36.7, "ωB97M-V in C-PCM": 38.3}, "energy_without_thermal_terms_by_ωB97M-V_kJ_per_mol": -58.2, "centre": "Si2", "centre's_charge": 1.86, "centre's_neighbours": [{"atoms": "Si2–N5", "group": "NH(Si), which leaves", "length_ang": 1.71, "bond_order": 0.79, "charge": -1.19, "hydrogen_bonds_accepted": 1}, {"atoms": "Si2–N1", "group": "NH₂", "length_ang": 1.712, "bond_order": 0.81, "charge": -1.03, "hydrogen_bonds_accepted": 1, "angle_from_the_leaving_atom": 113}, {"atoms": "Si2–N3", "group": "NH₂", "length_ang": 1.714, "bond_order": 0.81, "charge": -1.02, "hydrogen_bonds_accepted": 1, "angle_from_the_leaving_atom": 113}, {"atoms": "Si2–F4", "group": "F", "length_ang": 1.633, "bond_order": 0.6, "charge": -0.59, "hydrogen_bonds_accepted": 0, "angle_from_the_leaving_atom": 102}]}, {"point": "saddle 1", "what": "Between the two ends of its descents, Si2–O9 forms.", "unstable_mode_per_cm": "38i", "that_mode_mostly_changes": ["Si2–O9"], "free_energy_at_25_C_kJ_per_mol": {"ωB97M-V": 53.3, "PBE0-D3(BJ)": 46.8, "r²SCAN-D4": 41.8, "LC-ωPBE-D3(BJ)": 57.3, "ωB97M-V in C-PCM": 53.5}, "energy_without_thermal_terms_by_ωB97M-V_kJ_per_mol": -37.1, "centre": "Si2", "centre's_charge": 1.85, "centre's_neighbours": [{"atoms": "Si2–N5", "group": "NH(Si), which leaves", "length_ang": 1.714, "bond_order": 0.78, "charge": -1.2, "hydrogen_bonds_accepted": 0}, {"atoms": "Si2–N1", "group": "NH₂", "length_ang": 1.727, "bond_order": 0.78, "charge": -1.02, "hydrogen_bonds_accepted": 1, "angle_from_the_leaving_atom": 116}, {"atoms": "Si2–N3", "group": "NH₂", "length_ang": 1.733, "bond_order": 0.76, "charge": -1.01, "hydrogen_bonds_accepted": 1, "angle_from_the_leaving_atom": 117}, {"atoms": "Si2–F4", "group": "F", "length_ang": 1.64, "bond_order": 0.59, "charge": -0.6, "hydrogen_bonds_accepted": 0, "angle_from_the_leaving_atom": 103}, {"atoms": "Si2–O9", "group": "OH₂", "length_ang": 2.71, "bond_order": 0.09, "charge": -0.8, "hydrogen_bonds_accepted": 0, "angle_from_the_leaving_atom": 80}]}, {"point": "intermediate 1", "what": "an adduct", "molecules": "Si₂H₁₀N₃OF + NH₄⁺ + 3 H₂O", "free_energy_at_25_C_kJ_per_mol": {"ωB97M-V": 44.5, "PBE0-D3(BJ)": 36.2, "r²SCAN-D4": 27.6, "LC-ωPBE-D3(BJ)": 43.8, "ωB97M-V in C-PCM": 47.5}, "energy_without_thermal_terms_by_ωB97M-V_kJ_per_mol": -50.1, "centre": "Si2", "centre's_charge": 1.8, "centre's_neighbours": [{"atoms": "Si2–N5", "group": "NH(Si), which leaves", "length_ang": 1.732, "bond_order": 0.76, "charge": -1.19, "hydrogen_bonds_accepted": 0}, {"atoms": "Si2–N1", "group": "NH₂", "length_ang": 1.755, "bond_order": 0.73, "charge": -1.0, "hydrogen_bonds_accepted": 1, "angle_from_the_leaving_atom": 121}, {"atoms": "Si2–N3", "group": "NH₂", "length_ang": 1.758, "bond_order": 0.73, "charge": -1.0, "hydrogen_bonds_accepted": 1, "angle_from_the_leaving_atom": 120}, {"atoms": "Si2–F4", "group": "F", "length_ang": 1.711, "bond_order": 0.48, "charge": -0.64, "hydrogen_bonds_accepted": 0, "angle_from_the_leaving_atom": 93}, {"atoms": "Si2–O9", "group": "OH₂", "length_ang": 1.962, "bond_order": 0.36, "charge": -0.73, "hydrogen_bonds_accepted": 0, "angle_from_the_leaving_atom": 88}], "imaginary_modes_counted_as_real_per_cm": ["8i"]}, {"point": "saddle 2", "what": "Between the two ends of its descents, H25 moves from N8 to N1.", "unstable_mode_per_cm": "1072i", "that_mode_mostly_changes": ["N8–H25", "N1–H25"], "free_energy_at_25_C_kJ_per_mol": {"ωB97M-V": 54.2, "PBE0-D3(BJ)": 40.6, "r²SCAN-D4": 30.9, "LC-ωPBE-D3(BJ)": 49.2, "ωB97M-V in C-PCM": 60.6}, "energy_without_thermal_terms_by_ωB97M-V_kJ_per_mol": -37.0, "centre": "Si2", "centre's_charge": 1.81, "centre's_neighbours": [{"atoms": "Si2–N5", "group": "NH(Si), which leaves", "length_ang": 1.723, "bond_order": 0.78, "charge": -1.18, "hydrogen_bonds_accepted": 0}, {"atoms": "Si2–N1", "group": "NH₃", "length_ang": 1.805, "bond_order": 0.61, "charge": -0.89, "hydrogen_bonds_accepted": 0, "angle_from_the_leaving_atom": 116}, {"atoms": "Si2–N3", "group": "NH₂", "length_ang": 1.735, "bond_order": 0.78, "charge": -1.0, "hydrogen_bonds_accepted": 1, "angle_from_the_leaving_atom": 127}, {"atoms": "Si2–F4", "group": "F", "length_ang": 1.707, "bond_order": 0.49, "charge": -0.64, "hydrogen_bonds_accepted": 0, "angle_from_the_leaving_atom": 92}, {"atoms": "Si2–O9", "group": "OH₂", "length_ang": 1.926, "bond_order": 0.39, "charge": -0.72, "hydrogen_bonds_accepted": 0, "angle_from_the_leaving_atom": 89}], "other_changing_bonds": [{"atoms": "N1–H25", "length_ang": 1.285, "bond_order": 0.45}, {"atoms": "N8–H25", "length_ang": 1.321, "bond_order": 0.42}]}, {"point": "intermediate 2", "what": "an adduct", "molecules": "Si₂H₁₁N₃OF⁺ + NH₃ + 3 H₂O", "free_energy_at_25_C_kJ_per_mol": {"ωB97M-V": 42.0, "PBE0-D3(BJ)": 35.5, "r²SCAN-D4": 25.7, "LC-ωPBE-D3(BJ)": 40.5, "ωB97M-V in C-PCM": 49.5}, "energy_without_thermal_terms_by_ωB97M-V_kJ_per_mol": -55.9, "centre": "Si2", "centre's_charge": 1.81, "centre's_neighbours": [{"atoms": "Si2–N5", "group": "NH(Si), which leaves", "length_ang": 1.717, "bond_order": 0.79, "charge": -1.18, "hydrogen_bonds_accepted": 0}, {"atoms": "Si2–N1", "group": "NH₃", "length_ang": 1.885, "bond_order": 0.5, "charge": -0.78, "hydrogen_bonds_accepted": 0, "angle_from_the_leaving_atom": 113}, {"atoms": "Si2–N3", "group": "NH₂", "length_ang": 1.699, "bond_order": 0.87, "charge": -1.03, "hydrogen_bonds_accepted": 0, "angle_from_the_leaving_atom": 132}, {"atoms": "Si2–F4", "group": "F", "length_ang": 1.704, "bond_order": 0.49, "charge": -0.64, "hydrogen_bonds_accepted": 0, "angle_from_the_leaving_atom": 92}, {"atoms": "Si2–O9", "group": "OH₂", "length_ang": 1.879, "bond_order": 0.42, "charge": -0.72, "hydrogen_bonds_accepted": 0, "angle_from_the_leaving_atom": 89}]}, {"point": "saddle 3", "what": "Between the two ends of its descents, H25 moves from O11 to N8 and H30 moves from O9 to O11.", "unstable_mode_per_cm": "970i", "that_mode_mostly_changes": ["O11–H25", "N8–H25"], "free_energy_at_25_C_kJ_per_mol": {"ωB97M-V": 48.9, "PBE0-D3(BJ)": 35.8, "r²SCAN-D4": 21.4, "LC-ωPBE-D3(BJ)": 42.2, "ωB97M-V in C-PCM": 54.7}, "energy_without_thermal_terms_by_ωB97M-V_kJ_per_mol": -42.2, "centre": "Si2", "centre's_charge": 1.81, "centre's_neighbours": [{"atoms": "Si2–N5", "group": "NH(Si), which leaves", "length_ang": 1.721, "bond_order": 0.78, "charge": -1.18, "hydrogen_bonds_accepted": 0}, {"atoms": "Si2–N1", "group": "NH₃", "length_ang": 1.892, "bond_order": 0.49, "charge": -0.77, "hydrogen_bonds_accepted": 0, "angle_from_the_leaving_atom": 113}, {"atoms": "Si2–N3", "group": "NH₂", "length_ang": 1.702, "bond_order": 0.86, "charge": -1.03, "hydrogen_bonds_accepted": 0, "angle_from_the_leaving_atom": 132}, {"atoms": "Si2–F4", "group": "F", "length_ang": 1.715, "bond_order": 0.47, "charge": -0.64, "hydrogen_bonds_accepted": 0, "angle_from_the_leaving_atom": 91}, {"atoms": "Si2–O9", "group": "OH₂", "length_ang": 1.841, "bond_order": 0.46, "charge": -0.76, "hydrogen_bonds_accepted": 0, "angle_from_the_leaving_atom": 90}], "other_changing_bonds": [{"atoms": "N8–H25", "length_ang": 1.262, "bond_order": 0.46}, {"atoms": "O9–H30", "length_ang": 1.084, "bond_order": 0.56}, {"atoms": "O11–H25", "length_ang": 1.242, "bond_order": 0.4}, {"atoms": "O11–H30", "length_ang": 1.386, "bond_order": 0.29}]}, {"point": "intermediate 3", "what": "an adduct", "molecules": "Si₂H₁₀N₃OF + NH₄⁺ + 3 H₂O", "free_energy_at_25_C_kJ_per_mol": {"ωB97M-V": -12.6, "PBE0-D3(BJ)": -19.1, "r²SCAN-D4": -28.9, "LC-ωPBE-D3(BJ)": -13.0, "ωB97M-V in C-PCM": -11.3}, "energy_without_thermal_terms_by_ωB97M-V_kJ_per_mol": -120.1, "centre": "Si2", "centre's_charge": 1.81, "centre's_neighbours": [{"atoms": "Si2–N5", "group": "NH(Si), which leaves", "length_ang": 1.732, "bond_order": 0.76, "charge": -1.19, "hydrogen_bonds_accepted": 0}, {"atoms": "Si2–N1", "group": "NH₂", "length_ang": 1.752, "bond_order": 0.73, "charge": -1.0, "hydrogen_bonds_accepted": 1, "angle_from_the_leaving_atom": 123}, {"atoms": "Si2–N3", "group": "NH₃", "length_ang": 1.976, "bond_order": 0.43, "charge": -0.77, "hydrogen_bonds_accepted": 0, "angle_from_the_leaving_atom": 91}, {"atoms": "Si2–F4", "group": "F", "length_ang": 1.723, "bond_order": 0.48, "charge": -0.64, "hydrogen_bonds_accepted": 0, "angle_from_the_leaving_atom": 91}, {"atoms": "Si2–O11", "group": "OH", "length_ang": 1.693, "bond_order": 0.67, "charge": -0.88, "hydrogen_bonds_accepted": 1, "angle_from_the_leaving_atom": 119}]}, {"point": "saddle 4", "what": "Between the two ends of its descents, H23 moves from N8 to N1.", "unstable_mode_per_cm": "1084i", "that_mode_mostly_changes": ["N1–H23", "N8–H23"], "free_energy_at_25_C_kJ_per_mol": {"ωB97M-V": -1.0, "PBE0-D3(BJ)": -14.7, "r²SCAN-D4": -23.8, "LC-ωPBE-D3(BJ)": -7.7, "ωB97M-V in C-PCM": 1.3}, "energy_without_thermal_terms_by_ωB97M-V_kJ_per_mol": -88.3, "centre": "Si2", "centre's_charge": 1.83, "centre's_neighbours": [{"atoms": "Si2–N5", "group": "NH(Si), which leaves", "length_ang": 1.724, "bond_order": 0.79, "charge": -1.18, "hydrogen_bonds_accepted": 0}, {"atoms": "Si2–N1", "group": "NH₃", "length_ang": 1.792, "bond_order": 0.63, "charge": -0.91, "hydrogen_bonds_accepted": 0, "angle_from_the_leaving_atom": 118}, {"atoms": "Si2–N3", "group": "NH₃", "length_ang": 1.964, "bond_order": 0.45, "charge": -0.77, "hydrogen_bonds_accepted": 0, "angle_from_the_leaving_atom": 91}, {"atoms": "Si2–F4", "group": "F", "length_ang": 1.717, "bond_order": 0.48, "charge": -0.64, "hydrogen_bonds_accepted": 0, "angle_from_the_leaving_atom": 91}, {"atoms": "Si2–O11", "group": "OH", "length_ang": 1.681, "bond_order": 0.7, "charge": -0.87, "hydrogen_bonds_accepted": 1, "angle_from_the_leaving_atom": 123}], "other_changing_bonds": [{"atoms": "N1–H23", "length_ang": 1.297, "bond_order": 0.43}, {"atoms": "N8–H23", "length_ang": 1.311, "bond_order": 0.43}]}, {"point": "intermediate 4", "what": "an adduct", "molecules": "Si₂H₁₁N₃OF⁺ + NH₃ + 3 H₂O", "free_energy_at_25_C_kJ_per_mol": {"ωB97M-V": -13.6, "PBE0-D3(BJ)": -21.3, "r²SCAN-D4": -31.2, "LC-ωPBE-D3(BJ)": -17.0, "ωB97M-V in C-PCM": -8.1}, "energy_without_thermal_terms_by_ωB97M-V_kJ_per_mol": -115.2, "centre": "Si2", "centre's_charge": 1.84, "centre's_neighbours": [{"atoms": "Si2–N5", "group": "NH(Si), which leaves", "length_ang": 1.72, "bond_order": 0.8, "charge": -1.19, "hydrogen_bonds_accepted": 0}, {"atoms": "Si2–N1", "group": "NH₃", "length_ang": 1.931, "bond_order": 0.48, "charge": -0.77, "hydrogen_bonds_accepted": 0, "angle_from_the_leaving_atom": 94}, {"atoms": "Si2–N3", "group": "NH₃", "length_ang": 1.965, "bond_order": 0.45, "charge": -0.76, "hydrogen_bonds_accepted": 0, "angle_from_the_leaving_atom": 91}, {"atoms": "Si2–F4", "group": "F", "length_ang": 1.646, "bond_order": 0.57, "charge": -0.61, "hydrogen_bonds_accepted": 0, "angle_from_the_leaving_atom": 119}, {"atoms": "Si2–O9", "group": "OH", "length_ang": 1.643, "bond_order": 0.75, "charge": -0.92, "hydrogen_bonds_accepted": 1, "angle_from_the_leaving_atom": 124}]}, {"point": "saddle 5", "what": "Between the two ends of its descents, Si2–O10 forms and H26 moves from O10 to N8.", "unstable_mode_per_cm": "62i", "that_mode_mostly_changes": ["Si2–O10"], "free_energy_at_25_C_kJ_per_mol": {"ωB97M-V": 11.8, "PBE0-D3(BJ)": 11.5, "r²SCAN-D4": -2.9, "LC-ωPBE-D3(BJ)": 12.6, "ωB97M-V in C-PCM": 16.5}, "energy_without_thermal_terms_by_ωB97M-V_kJ_per_mol": -91.1, "centre": "Si2", "centre's_charge": 1.84, "centre's_neighbours": [{"atoms": "Si2–N5", "group": "NH(Si), which leaves", "length_ang": 1.73, "bond_order": 0.72, "charge": -1.21, "hydrogen_bonds_accepted": 0}, {"atoms": "Si2–N1", "group": "NH₃", "length_ang": 1.932, "bond_order": 0.47, "charge": -0.75, "hydrogen_bonds_accepted": 0, "angle_from_the_leaving_atom": 99}, {"atoms": "Si2–N3", "group": "NH₃", "length_ang": 1.937, "bond_order": 0.47, "charge": -0.75, "hydrogen_bonds_accepted": 0, "angle_from_the_leaving_atom": 99}, {"atoms": "Si2–F4", "group": "F", "length_ang": 1.67, "bond_order": 0.55, "charge": -0.62, "hydrogen_bonds_accepted": 0, "angle_from_the_leaving_atom": 101}, {"atoms": "Si2–O9", "group": "OH", "length_ang": 1.666, "bond_order": 0.71, "charge": -0.94, "hydrogen_bonds_accepted": 0, "angle_from_the_leaving_atom": 103}, {"atoms": "Si2–O10", "group": "OH₂", "length_ang": 2.551, "bond_order": 0.14, "charge": -0.74, "hydrogen_bonds_accepted": 1, "angle_from_the_leaving_atom": 177}], "other_changing_bonds": [{"atoms": "O10–H26", "length_ang": 1.021, "bond_order": 0.68}]}, {"point": "intermediate 5", "what": "an adduct", "molecules": "Si₂H₁₂N₃O₂F + NH₄⁺ + 2 H₂O", "free_energy_at_25_C_kJ_per_mol": {"ωB97M-V": -27.5, "PBE0-D3(BJ)": -30.3, "r²SCAN-D4": -43.2, "LC-ωPBE-D3(BJ)": -32.8, "ωB97M-V in C-PCM": -20.9}, "energy_without_thermal_terms_by_ωB97M-V_kJ_per_mol": -140.5, "centre": "Si2", "centre's_charge": 1.8, "centre's_neighbours": [{"atoms": "Si2–N5", "group": "NH(Si), which leaves", "length_ang": 1.814, "bond_order": 0.61, "charge": -1.17, "hydrogen_bonds_accepted": 1}, {"atoms": "Si2–N1", "group": "NH₃", "length_ang": 1.989, "bond_order": 0.42, "charge": -0.75, "hydrogen_bonds_accepted": 0, "angle_from_the_leaving_atom": 93}, {"atoms": "Si2–N3", "group": "NH₃", "length_ang": 1.974, "bond_order": 0.43, "charge": -0.75, "hydrogen_bonds_accepted": 0, "angle_from_the_leaving_atom": 94}, {"atoms": "Si2–F4", "group": "F", "length_ang": 1.741, "bond_order": 0.48, "charge": -0.66, "hydrogen_bonds_accepted": 0, "angle_from_the_leaving_atom": 178}, {"atoms": "Si2–O9", "group": "OH", "length_ang": 1.761, "bond_order": 0.56, "charge": -0.89, "hydrogen_bonds_accepted": 1, "angle_from_the_leaving_atom": 90}, {"atoms": "Si2–O10", "group": "OH", "length_ang": 1.74, "bond_order": 0.6, "charge": -0.96, "hydrogen_bonds_accepted": 0, "angle_from_the_leaving_atom": 91}]}, {"point": "saddle 6", "what": "Between the two ends of its descents, H22 moves from N8 to O11 and H29 moves from O11 to N5.", "unstable_mode_per_cm": "1010i", "that_mode_mostly_changes": ["O11–H29", "N5–H29"], "free_energy_at_25_C_kJ_per_mol": {"ωB97M-V": -2.2, "PBE0-D3(BJ)": -12.8, "r²SCAN-D4": -29.8, "LC-ωPBE-D3(BJ)": -11.1, "ωB97M-V in C-PCM": 1.8}, "energy_without_thermal_terms_by_ωB97M-V_kJ_per_mol": -105.3, "centre": "Si2", "centre's_charge": 1.81, "centre's_neighbours": [{"atoms": "Si2–N5", "group": "NH₂(Si), which leaves", "length_ang": 1.896, "bond_order": 0.53, "charge": -1.04, "hydrogen_bonds_accepted": 0}, {"atoms": "Si2–N1", "group": "NH₃", "length_ang": 1.962, "bond_order": 0.45, "charge": -0.76, "hydrogen_bonds_accepted": 0, "angle_from_the_leaving_atom": 89}, {"atoms": "Si2–N3", "group": "NH₃", "length_ang": 1.992, "bond_order": 0.42, "charge": -0.76, "hydrogen_bonds_accepted": 0, "angle_from_the_leaving_atom": 173}, {"atoms": "Si2–F4", "group": "F", "length_ang": 1.72, "bond_order": 0.48, "charge": -0.64, "hydrogen_bonds_accepted": 0, "angle_from_the_leaving_atom": 90}, {"atoms": "Si2–O9", "group": "OH", "length_ang": 1.734, "bond_order": 0.58, "charge": -0.9, "hydrogen_bonds_accepted": 1, "angle_from_the_leaving_atom": 94}, {"atoms": "Si2–O10", "group": "OH", "length_ang": 1.726, "bond_order": 0.62, "charge": -0.95, "hydrogen_bonds_accepted": 0, "angle_from_the_leaving_atom": 95}], "other_changing_bonds": [{"atoms": "N5–H29", "length_ang": 1.257, "bond_order": 0.47}, {"atoms": "N8–H22", "length_ang": 1.077, "bond_order": 0.7}, {"atoms": "O11–H22", "length_ang": 1.595, "bond_order": 0.16}, {"atoms": "O11–H29", "length_ang": 1.262, "bond_order": 0.39}]}, {"point": "intermediate 6", "what": "an adduct", "molecules": "Si₂H₁₃N₃O₂F⁺ + NH₃ + 2 H₂O", "free_energy_at_25_C_kJ_per_mol": {"ωB97M-V": -36.8, "PBE0-D3(BJ)": -37.6, "r²SCAN-D4": -50.6, "LC-ωPBE-D3(BJ)": -40.1, "ωB97M-V in C-PCM": -34.2}, "energy_without_thermal_terms_by_ωB97M-V_kJ_per_mol": -144.5, "centre": "Si2", "centre's_charge": 1.81, "centre's_neighbours": [{"atoms": "Si2–N5", "group": "NH₂(Si), which leaves", "length_ang": 1.967, "bond_order": 0.44, "charge": -0.93, "hydrogen_bonds_accepted": 0}, {"atoms": "Si2–N1", "group": "NH₃", "length_ang": 1.97, "bond_order": 0.46, "charge": -0.75, "hydrogen_bonds_accepted": 0, "angle_from_the_leaving_atom": 89}, {"atoms": "Si2–N3", "group": "NH₃", "length_ang": 1.967, "bond_order": 0.44, "charge": -0.76, "hydrogen_bonds_accepted": 0, "angle_from_the_leaving_atom": 173}, {"atoms": "Si2–F4", "group": "F", "length_ang": 1.715, "bond_order": 0.49, "charge": -0.65, "hydrogen_bonds_accepted": 0, "angle_from_the_leaving_atom": 87}, {"atoms": "Si2–O9", "group": "OH", "length_ang": 1.699, "bond_order": 0.63, "charge": -0.93, "hydrogen_bonds_accepted": 1, "angle_from_the_leaving_atom": 93}, {"atoms": "Si2–O10", "group": "OH", "length_ang": 1.718, "bond_order": 0.62, "charge": -0.93, "hydrogen_bonds_accepted": 0, "angle_from_the_leaving_atom": 92}], "imaginary_modes_counted_as_real_per_cm": ["34i", "10i"]}, {"point": "saddle 7", "what": "Between the two ends of its descents, Si2–N5 breaks.", "unstable_mode_per_cm": "86i", "that_mode_mostly_changes": ["Si2–N5"], "free_energy_at_25_C_kJ_per_mol": {"ωB97M-V": -18.3, "PBE0-D3(BJ)": -15.8, "r²SCAN-D4": -32.6, "LC-ωPBE-D3(BJ)": -17.3, "ωB97M-V in C-PCM": -9.6}, "energy_without_thermal_terms_by_ωB97M-V_kJ_per_mol": -108.9, "centre": "Si2", "centre's_charge": 1.87, "centre's_neighbours": [{"atoms": "Si2–N5", "group": "NH₂(Si), which leaves", "length_ang": 2.707, "bond_order": 0.13, "charge": -1.0, "hydrogen_bonds_accepted": 0}, {"atoms": "Si2–N1", "group": "NH₃", "length_ang": 1.94, "bond_order": 0.47, "charge": -0.75, "hydrogen_bonds_accepted": 0, "angle_from_the_leaving_atom": 83}, {"atoms": "Si2–N3", "group": "NH₃", "length_ang": 1.927, "bond_order": 0.47, "charge": -0.75, "hydrogen_bonds_accepted": 0, "angle_from_the_leaving_atom": 84}, {"atoms": "Si2–F4", "group": "F", "length_ang": 1.663, "bond_order": 0.55, "charge": -0.61, "hydrogen_bonds_accepted": 0, "angle_from_the_leaving_atom": 76}, {"atoms": "Si2–O9", "group": "OH", "length_ang": 1.664, "bond_order": 0.72, "charge": -0.94, "hydrogen_bonds_accepted": 0, "angle_from_the_leaving_atom": 78}, {"atoms": "Si2–O10", "group": "OH", "length_ang": 1.655, "bond_order": 0.71, "charge": -0.93, "hydrogen_bonds_accepted": 1, "angle_from_the_leaving_atom": 175}], "other_imaginary_modes_counted_as_real_per_cm": ["15i"]}, {"point": "the products' complex", "molecules": "SiH₉N₂O₃F + SiH₅N + NH₄⁺ + H₂O", "free_energy_at_25_C_kJ_per_mol": {"ωB97M-V": -55.8, "PBE0-D3(BJ)": -56.7, "r²SCAN-D4": -72.4, "LC-ωPBE-D3(BJ)": -59.8, "ωB97M-V in C-PCM": -51.1}, "energy_without_thermal_terms_by_ωB97M-V_kJ_per_mol": -163.6, "centre": "Si2", "centre's_charge": 1.84, "centre's_neighbours": [{"atoms": "Si2–N5", "group": "NH₂(Si), which leaves", "length_ang": 4.318, "bond_order": 0, "charge": -1.02, "hydrogen_bonds_accepted": 1}, {"atoms": "Si2–N1", "group": "NH₃", "length_ang": 1.941, "bond_order": 0.45, "charge": -0.77, "hydrogen_bonds_accepted": 0}, {"atoms": "Si2–N3", "group": "NH₃", "length_ang": 2.013, "bond_order": 0.4, "charge": -0.76, "hydrogen_bonds_accepted": 0}, {"atoms": "Si2–F4", "group": "F", "length_ang": 1.715, "bond_order": 0.5, "charge": -0.65, "hydrogen_bonds_accepted": 0}, {"atoms": "Si2–O7", "group": "OH", "length_ang": 1.752, "bond_order": 0.57, "charge": -0.89, "hydrogen_bonds_accepted": 1}, {"atoms": "Si2–O9", "group": "OH", "length_ang": 1.743, "bond_order": 0.6, "charge": -0.96, "hydrogen_bonds_accepted": 0}, {"atoms": "Si2–O10", "group": "OH", "length_ang": 1.752, "bond_order": 0.57, "charge": -0.9, "hydrogen_bonds_accepted": 1}]}], "barrier": {"at_25_C_kJ_per_mol": {"ωB97M-V": 54.2, "PBE0-D3(BJ)": 46.8, "r²SCAN-D4": 41.8, "LC-ωPBE-D3(BJ)": 57.3, "ωB97M-V in C-PCM": 60.6}, "range_over_the_methods_kJ_per_mol": 18.8, "that_range_as_percent_of_ωB97M-V's_barrier": 35, "by_ωB97M-V_it_runs": "from the separate reactants to saddle 2", "its_parts_by_ωB97M-V_kJ_per_mol": {"energy_in_a_vacuum": -44.6, "the_continuum": 7.7, "zero_point_energy": 18.4, "thermal_enthalpy": -15.2, "minus_T_times_entropy": 88.0}, "the_same_rise_by_the_structures'_B3LYP-D4_kJ_per_mol": 54.1}, "rates": [{"celsius": 25, "barrier_by_ωB97M-V_kJ_per_mol": 54.2, "log10_of_the_rate_per_second_with_1_mol_per_L_of_etchant": {"ωB97M-V": 3.3, "PBE0-D3(BJ)": 4.6, "r²SCAN-D4": 5.5, "LC-ωPBE-D3(BJ)": 2.8, "ωB97M-V in C-PCM": 2.2}, "log10_of_the_dilute_rate_constant_from_the_separate_reactants_by_ωB97M-V_L_per_mol_s": 3.3}, {"celsius": 80, "barrier_by_ωB97M-V_kJ_per_mol": 69.4, "log10_of_the_rate_per_second_with_1_mol_per_L_of_etchant": {"ωB97M-V": 2.6, "PBE0-D3(BJ)": 3.9, "r²SCAN-D4": 4.6, "LC-ωPBE-D3(BJ)": 2.3, "ωB97M-V in C-PCM": 1.6}}], "net_reaction": {"about": "That bond's reaction with the neutral reagent, between separate molecules in the continuum with no explicit water, each at 1 mol/L but for water, which is pure. Against eight measured equilibria, ωB97M-V's net reactions are 28 kJ/mol (109%) too favourable for the four in which HF replaces a borate's OH, and 6 (47%) off on average for the rest.", "smiles": "N[Si](N)(F)N[SiH3] + O >> N[SiH3] + N[Si](N)(O)F", "free_energy_at_25_C_kJ_per_mol": {"ωB97M-V": -39.7, "PBE0-D3(BJ)": -36.4, "r²SCAN-D4": -41.8, "LC-ωPBE-D3(BJ)": -35.8, "CCSD(T)": -38.2, "ωB97M-V in C-PCM": -43.9}, "energy_without_thermal_terms_by_ωB97M-V_kJ_per_mol": -24.5}, "other_saddles_or_held_points": {"about": "These are the structures' own B3LYP-D4 energies, with no thermal terms, above the reactants' complex. None is on the paths above.", "list": [{"between": ["an adduct", "an adduct"], "is_a_saddle": true, "energy_kJ_per_mol": -10.0, "changing_bonds_ang": ["N–H 1.29", "O–H 1.21"]}, {"between": ["the products' complex", "an adduct"], "is_a_saddle": true, "energy_kJ_per_mol": -4.0, "changing_bonds_ang": ["Si–N 2.48"]}, {"between": ["intermediate 3", "an adduct"], "is_a_saddle": true, "energy_kJ_per_mol": 2.7, "changing_bonds_ang": ["N–H 1.23", "N–H 1.39"]}, {"between": ["the products' complex", "an adduct"], "is_a_saddle": true, "energy_kJ_per_mol": 10.8, "changing_bonds_ang": ["Si–N 2.11", "O–H 1.22", "N–H 1.27"]}]}, "starts_in_the_search": 10124, "series": ["Si–NHSiH₃, with NH₂ or F on the centre, in which what changes is the number of F groups on the centre", "Si(NH₂)₂F–NHSiH₃ with each etchant"], "structures_ang": {"the separate cluster": ["N 1.978 -0.869 -0.623", "Si 0.960 0.347 0.002", "N 0.680 -0.005 1.632", "F 1.819 1.703 -0.305", "N -0.572 0.676 -0.695", "Si -2.114 -0.007 -0.296", "H 1.685 -1.843 -0.571", "H 2.507 -0.700 -1.476", "H 1.382 -0.459 2.212", "H -0.009 0.494 2.191", "H -0.570 1.290 -1.511", "H -3.070 0.368 -1.366", "H -2.635 0.493 1.004", "H -2.042 -1.488 -0.196"], "the reactants' complex": ["N -0.387 1.649 -1.965", "Si 0.641 1.642 -0.596", "N -0.329 2.062 0.754", "F 1.872 2.699 -0.781", "N 1.464 0.158 -0.383", "Si 3.135 -0.192 -0.762", "O 1.360 -0.337 2.572", "N -2.173 -0.677 -1.497", "O -0.195 -2.387 -0.464", "O -2.476 0.236 1.188", "O -0.920 -1.885 2.109", "H 0.046 1.495 -2.877", "H -1.608 0.134 -1.837", "H 0.132 2.059 1.666", "H -0.879 2.920 0.671", "H 0.868 -0.681 -0.452", "H 3.472 0.079 -2.183", "H 3.350 -1.630 -0.479", "H 4.027 0.628 0.091", "H 2.160 -0.819 2.829", "H 1.484 -0.132 1.620", "H -2.609 -0.394 -0.599", "H -1.068 2.407 -2.044", "H -1.524 -1.468 -1.297", "H -2.883 -0.945 -2.185", "H 0.067 -3.304 -0.629", "H -0.446 -2.336 0.496", "H -3.165 0.680 1.704", "H -1.750 0.904 1.070", "H -1.557 -1.170 1.880", "H -0.109 -1.397 2.380"], "saddle 1": ["N -0.257 0.572 -1.321", "Si 1.354 0.089 -0.926", "N 1.709 0.024 0.769", "F 2.207 1.422 -1.356", "N 2.030 -1.141 -1.909", "Si 3.617 -1.260 -2.590", "O -1.824 -1.119 1.870", "N -1.747 2.144 0.568", "O -0.172 -2.006 -0.135", "O -0.147 0.992 2.590", "O -3.997 0.337 0.772", "H -0.936 -0.186 -1.371", "H -0.310 1.099 -2.196", "H 2.581 0.497 1.013", "H 1.740 -0.917 1.161", "H 1.406 -1.923 -2.111", "H 4.591 -0.594 -1.689", "H 3.734 -0.618 -3.928", "H 3.972 -2.693 -2.742", "H -2.610 -0.672 1.490", "H -1.281 -0.389 2.244", "H -1.252 2.024 1.470", "H -1.866 3.137 0.346", "H -2.667 1.670 0.624", "H -1.165 1.659 -0.170", "H -0.782 -1.731 0.596", "H 0.353 -2.731 0.234", "H 0.286 1.113 3.447", "H 0.568 0.701 1.950", "H -4.381 0.012 -0.058", "H -4.756 0.487 1.358"], "intermediate 1": ["N -0.683 0.985 -1.361", "Si 0.645 0.044 -0.705", "N 1.041 0.250 0.996", "F 1.793 1.218 -1.188", "N 1.403 -1.208 -1.631", "Si 2.854 -1.074 -2.553", "O -2.594 -0.258 1.411", "N -1.761 3.002 0.294", "O -0.713 -1.263 -0.160", "O -0.854 1.549 2.501", "O 0.271 -3.461 0.979", "H -1.513 0.458 -1.635", "H -0.408 1.573 -2.148", "H 1.943 0.700 1.155", "H 1.008 -0.600 1.559", "H 0.946 -2.117 -1.671", "H 3.135 -2.416 -3.130", "H 4.029 -0.672 -1.736", "H 2.758 -0.109 -3.682", "H -2.075 0.378 1.962", "H -2.960 -0.904 2.035", "H -1.514 2.723 1.265", "H -1.355 3.917 0.075", "H -2.780 3.052 0.193", "H -1.361 2.250 -0.356", "H -1.440 -0.917 0.442", "H -0.361 -2.098 0.261", "H -0.558 1.626 3.420", "H -0.097 1.124 1.984", "H 1.236 -3.475 0.874", "H -0.034 -4.277 0.551"], "saddle 2": ["N -0.541 1.328 -0.224", "Si 0.844 0.378 0.438", "N 1.023 0.368 2.164", "F 1.881 1.718 0.237", "N 1.724 -0.558 -0.710", "Si 3.042 -0.018 -1.689", "O -1.193 -2.250 -1.619", "N -0.914 0.593 -2.694", "O -0.371 -1.103 0.643", "O -1.281 1.579 3.238", "O -2.442 -0.641 2.176", "H -0.376 2.337 -0.199", "H -1.439 1.157 0.236", "H 1.834 0.867 2.528", "H 0.924 -0.522 2.650", "H 1.456 -1.530 -0.850", "H 4.247 0.365 -0.908", "H 2.682 1.139 -2.550", "H 3.414 -1.153 -2.575", "H -0.613 -2.979 -1.892", "H -2.079 -2.644 -1.566", "H -1.040 -0.425 -2.656", "H -1.741 1.008 -3.131", "H -0.106 0.797 -3.288", "H -0.729 1.009 -1.454", "H -1.173 -0.974 1.248", "H -0.700 -1.545 -0.192", "H -1.198 1.628 4.202", "H -0.403 1.232 2.914", "H -2.591 -1.322 2.850", "H -2.139 0.163 2.672"], "intermediate 2": ["N -1.242 -0.986 -0.149", "Si 0.094 -0.622 -1.428", "N 0.809 -2.002 -2.116", "F -1.153 -0.578 -2.588", "N 0.405 1.057 -1.608", "Si -0.459 2.175 -2.609", "O 1.592 -2.922 1.296", "N -0.991 2.603 1.325", "O 1.379 -0.692 -0.059", "O -0.291 -1.467 2.625", "O 0.942 0.879 1.954", "H -1.824 -1.773 -0.457", "H -0.921 -1.208 0.811", "H 0.467 -2.395 -2.988", "H 1.701 -2.390 -1.829", "H -1.436 3.051 2.130", "H 0.147 3.512 -2.378", "H -0.359 1.867 -4.059", "H -1.901 2.256 -2.264", "H 1.222 -3.691 0.835", "H 1.523 -1.589 0.383", "H -1.727 2.104 0.820", "H -0.670 3.355 0.711", "H 1.174 1.460 -1.076", "H 0.223 1.582 1.733", "H -1.881 -0.186 -0.063", "H 0.884 -2.620 1.913", "H -0.816 -1.514 3.437", "H 0.151 -0.585 2.624", "H 1.277 -0.025 0.701", "H 1.681 1.347 2.372"], "saddle 3": ["N -1.298 -1.022 -0.093", "Si -0.009 -0.634 -1.423", "N 0.676 -2.002 -2.167", "F -1.323 -0.610 -2.525", "N 0.246 1.055 -1.638", "Si -0.663 2.125 -2.647", "O 1.544 -2.949 1.211", "N -0.863 2.475 1.328", "O 1.307 -0.668 -0.136", "O -0.168 -1.411 2.663", "O 0.978 0.842 1.785", "H -1.861 -1.834 -0.369", "H -0.938 -1.213 0.858", "H 1.579 -2.394 -1.920", "H 0.288 -2.401 -3.016", "H -0.552 3.262 0.752", "H -0.067 3.478 -2.483", "H -0.609 1.774 -4.090", "H -2.095 2.207 -2.257", "H 0.969 -2.564 1.915", "H 1.492 -1.556 0.288", "H -1.260 2.857 2.192", "H -1.613 1.995 0.822", "H 1.027 1.480 -1.144", "H 0.087 1.680 1.567", "H -1.963 -0.244 -0.002", "H 2.401 -3.108 1.635", "H -0.581 -1.411 3.539", "H 0.275 -0.528 2.553", "H 1.222 0.034 0.685", "H 1.773 1.283 2.118"], "intermediate 3": ["N -1.285 -0.674 -1.274", "Si 0.423 -0.283 -1.256", "N -0.045 1.621 -1.017", "F 0.849 -1.949 -1.371", "N 1.332 0.090 -2.682", "Si 2.190 -1.032 -3.678", "O 0.855 1.336 2.476", "N -0.543 -0.927 3.415", "O -1.691 2.038 1.496", "O -2.318 -0.701 1.283", "O 1.174 -0.156 0.255", "H -1.511 -1.581 -1.681", "H -1.947 -0.764 0.349", "H -0.533 2.015 -1.827", "H 0.789 2.199 -0.873", "H 1.366 1.055 -3.003", "H 2.778 -0.252 -4.801", "H 1.319 -2.085 -4.264", "H 3.303 -1.720 -2.973", "H -2.043 1.121 1.480", "H 1.086 0.877 1.628", "H 0.063 -0.091 3.261", "H -1.926 0.020 -1.659", "H -1.022 -0.853 4.318", "H 0.031 -1.777 3.409", "H 1.584 -0.984 0.547", "H -0.834 1.952 1.962", "H -3.201 -1.096 1.256", "H -1.247 -0.962 2.636", "H 1.659 1.779 2.783", "H -0.654 1.783 -0.197"], "saddle 4": ["N -1.109 -0.387 -0.364", "Si 0.600 -0.812 -0.037", "N 0.942 1.043 0.512", "F 0.279 -2.441 -0.474", "N 1.727 -0.655 -1.332", "Si 2.115 -1.855 -2.518", "O -0.080 -0.428 3.915", "N -1.355 0.182 -2.897", "O -2.492 1.976 0.906", "O -0.596 2.018 2.886", "O 1.039 -1.251 1.525", "H -1.741 -1.179 -0.221", "H -1.516 0.422 0.130", "H 0.409 1.355 1.342", "H 0.732 1.715 -0.233", "H 2.226 0.225 -1.446", "H 3.102 -1.237 -3.442", "H 0.937 -2.276 -3.320", "H 2.729 -3.079 -1.942", "H -2.352 2.758 0.352", "H -0.867 -0.975 4.061", "H -1.106 -0.627 -3.473", "H -1.235 -0.101 -1.623", "H -2.313 0.454 -3.136", "H -0.734 0.953 -3.160", "H 1.073 -2.211 1.656", "H -1.857 2.079 1.653", "H -0.461 1.175 3.391", "H -0.331 2.739 3.475", "H 0.306 -0.754 3.068", "H 1.931 1.175 0.748"], "intermediate 4": ["N 0.378 -1.266 -1.465", "Si -0.787 -1.379 0.071", "N -2.119 -1.636 1.493", "F -1.409 -2.749 -0.599", "N 0.502 -1.520 1.201", "Si 2.239 -1.545 1.179", "O -1.222 1.926 1.664", "N -1.055 1.654 -2.320", "O -1.544 0.033 -0.290", "O 2.089 1.026 -1.295", "O 1.343 2.511 0.884", "H 0.981 -2.086 -1.581", "H 0.996 -0.426 -1.461", "H -2.094 -0.899 2.206", "H -2.025 -2.531 1.986", "H 0.179 -1.587 2.168", "H 2.840 -0.211 1.434", "H 2.697 -2.462 2.253", "H 2.728 -2.037 -0.129", "H -1.852 2.653 1.552", "H -1.454 1.268 0.965", "H 0.421 2.325 1.193", "H -0.518 2.461 -1.993", "H -0.180 -1.213 -2.323", "H -0.537 1.258 -3.108", "H 2.003 1.601 -2.069", "H -1.312 0.621 -1.106", "H -1.933 2.018 -2.698", "H 1.913 2.229 1.615", "H -3.065 -1.619 1.099", "H 1.800 1.581 -0.528"], "saddle 5": ["N 0.136 -1.646 -1.693", "Si -0.029 -1.224 0.185", "N -0.711 -0.503 1.848", "F -1.457 -2.088 0.129", "N 1.056 -2.408 0.828", "Si 2.723 -2.174 1.191", "O -2.000 2.659 0.931", "N -0.506 1.873 -2.651", "O 0.963 0.090 -0.075", "O -1.720 0.468 -0.702", "O 0.710 2.439 1.293", "H -0.064 -2.633 -1.881", "H 1.085 -1.457 -2.030", "H -1.077 -1.255 2.440", "H -1.476 0.162 1.707", "H 0.679 -3.334 1.020", "H 2.949 -1.079 2.173", "H 3.243 -3.438 1.776", "H 3.542 -1.849 -0.008", "H -2.028 1.898 0.300", "H -2.295 3.428 0.420", "H -0.263 2.611 1.231", "H 0.141 2.524 -2.199", "H -0.500 -1.097 -2.279", "H 0.058 1.287 -3.272", "H -1.298 0.979 -1.479", "H 0.877 0.909 0.467", "H -1.116 2.434 -3.250", "H 0.897 2.380 2.242", "H 0.008 -0.018 2.393", "H -2.527 0.063 -1.053"], "intermediate 5": ["N -0.797 -0.540 -3.065", "Si -0.650 0.556 -1.411", "N -0.461 1.826 0.088", "F -0.295 1.892 -2.470", "N -0.982 -0.858 -0.326", "Si 0.067 -2.220 -0.133", "O 2.697 0.584 0.789", "N 1.336 -0.018 3.150", "O 1.074 0.206 -1.318", "O -2.350 0.912 -1.508", "O -1.349 -0.132 2.371", "H -0.902 0.049 -3.895", "H -1.615 -1.155 -3.033", "H -0.256 2.768 -0.257", "H -1.320 1.892 0.639", "H -1.963 -1.138 -0.380", "H 0.597 -2.794 -1.402", "H -0.717 -3.298 0.532", "H 1.228 -1.917 0.737", "H 2.987 1.506 0.717", "H 2.096 0.438 0.006", "H 1.866 0.238 2.278", "H 0.311 -0.084 2.926", "H 0.019 -1.137 -3.227", "H 1.488 0.694 3.872", "H -1.871 -0.847 2.767", "H 1.580 0.630 -2.025", "H 1.670 -0.922 3.501", "H -2.537 1.679 -2.064", "H 0.293 1.579 0.733", "H -1.246 -0.386 1.409"], "saddle 6": ["N -0.426 -0.699 -1.062", "Si -1.308 0.264 0.403", "N -2.462 1.029 -1.030", "F -2.455 -1.018 0.442", "N -0.215 -0.670 1.639", "Si -0.835 -2.118 2.435", "O 1.232 2.109 -2.077", "N 3.264 0.274 -1.335", "O -0.137 1.518 0.150", "O -2.144 1.187 1.597", "O 1.955 -1.187 0.475", "H 0.510 -1.025 -0.761", "H -0.279 -0.131 -1.901", "H -2.895 0.326 -1.635", "H -3.228 1.557 -0.604", "H 0.063 0.011 2.352", "H -0.957 -3.205 1.440", "H 0.163 -2.526 3.458", "H -2.128 -1.891 3.122", "H 1.464 3.050 -2.085", "H 0.695 1.974 -1.251", "H 2.781 -0.345 -0.599", "H 3.566 -0.297 -2.131", "H -0.957 -1.525 -1.350", "H 2.590 1.003 -1.667", "H -2.878 0.715 2.012", "H -0.239 2.257 0.766", "H 4.087 0.729 -0.929", "H 0.887 -0.957 1.106", "H -1.958 1.684 -1.636", "H 2.245 -2.093 0.656"], "intermediate 6": ["N 1.286 -1.736 -0.539", "Si -0.224 -1.035 0.513", "N 0.735 -1.711 2.091", "F -0.899 -2.604 0.358", "N -1.132 -0.579 -1.172", "Si -2.372 0.724 -1.069", "O 1.792 1.829 -1.374", "N -0.161 2.498 2.213", "O 0.602 0.449 0.565", "O -1.549 -0.480 1.456", "O 1.042 -0.114 -3.099", "H 1.310 -2.760 -0.546", "H 2.185 -1.414 -0.169", "H 0.227 -1.440 2.938", "H 0.820 -2.732 2.118", "H -1.581 -1.434 -1.523", "H -2.645 1.141 -2.466", "H -3.601 0.163 -0.477", "H -1.836 1.866 -0.312", "H 2.739 1.866 -1.173", "H 1.382 1.311 -0.624", "H 1.386 0.678 -2.612", "H -0.296 3.355 1.670", "H 1.275 -1.438 -1.523", "H -1.039 2.325 2.707", "H -2.226 -1.151 1.614", "H 0.263 1.157 1.192", "H 0.539 2.714 2.927", "H -0.442 -0.333 -1.908", "H 1.679 -1.324 2.186", "H 0.738 0.209 -3.960"], "saddle 7": ["N -0.862 1.082 0.616", "Si 0.579 -0.031 -0.054", "N 1.910 -1.390 -0.360", "F 1.284 0.178 1.437", "N -0.593 -1.907 1.505", "Si -0.062 -1.947 3.168", "O 1.799 3.586 0.299", "N 0.501 1.738 -3.382", "O -0.425 -0.808 -1.130", "O 1.351 1.165 -0.898", "O -3.095 -0.867 -0.474", "H -0.496 1.838 1.203", "H -1.558 0.584 1.178", "H 2.845 -1.071 -0.086", "H 1.736 -2.260 0.153", "H -1.587 -1.710 1.370", "H 1.392 -2.225 3.182", "H -0.360 -0.633 3.782", "H -0.737 -2.996 3.982", "H 1.632 2.709 -0.127", "H 0.974 3.790 0.764", "H 0.515 0.917 -3.992", "H 1.069 2.454 -3.842", "H -1.376 1.528 -0.151", "H -0.461 2.085 -3.380", "H -3.653 -0.222 -0.935", "H -1.392 -0.825 -0.953", "H 1.021 1.364 -1.842", "H -0.394 -2.757 0.972", "H 1.956 -1.644 -1.352", "H -3.514 -1.724 -0.654"], "the products' complex": ["N 0.556 -1.240 -0.542", "Si -0.223 0.080 -1.733", "N 0.877 -0.802 -3.170", "F -0.771 1.153 -2.954", "N -0.143 -1.200 2.389", "Si -1.861 -1.205 2.642", "O -1.132 0.857 -0.452", "N -0.037 2.298 1.535", "O -1.475 -1.084 -2.069", "O 1.175 1.080 -1.392", "O 2.534 1.232 0.918", "H 1.580 -1.233 -0.552", "H 0.275 -1.101 0.450", "H 1.884 -0.671 -3.043", "H 0.641 -0.390 -4.077", "H 0.380 -0.436 2.821", "H -2.352 0.177 2.430", "H -2.290 -1.650 3.998", "H -2.475 -2.122 1.650", "H -0.543 1.756 0.769", "H -2.020 0.491 -0.351", "H 2.643 0.334 1.264", "H 0.350 -2.074 2.584", "H 0.265 -2.189 -0.788", "H -0.076 3.304 1.346", "H 0.956 1.980 1.533", "H -2.117 -0.755 -2.712", "H -0.464 2.114 2.448", "H 2.092 1.117 0.033", "H 0.703 -1.807 -3.255", "H 1.071 1.983 -1.722"]}, "run_times": ["search by a learned potential (OrbMol-v2) plus a model of solvation (31 atoms): 1,071 s on 32 vCPUs (AMD EPYC).", "convergence of saddles, with the descents to their ends, by B3LYP-D4 in C-PCM water, in PySCF, 13 runs (31 atoms): 256 to 1,702 s each on 8 vCPUs (AMD EPYC, Intel Xeon).", "relaxation of the lowest candidates by B3LYP-D4 in C-PCM water, in PySCF, 9 runs (31 atoms): 96 to 773 s each on 8 vCPUs (AMD EPYC, Intel Xeon).", "vibrations by B3LYP-D4 in C-PCM water, in PySCF, 15 runs (31 atoms): 526 to 1,573 s each on 32 vCPUs (AMD EPYC, Intel Xeon).", "def2-TZVPD single points in PySCF, in four functionals in SMD water, and in ωB97M-V also in C-PCM and a vacuum, 26 runs (3 to 31 atoms): 18 to 1,378 s each on 4 vCPUs (AMD EPYC, Intel Xeon).", "search by a learned potential (OrbMol-v2) plus a model of solvation, 2 runs (14 to 17 atoms): 185 to 461 s each on 16 vCPUs (AMD EPYC, Intel Xeon).", "relaxation of the lowest candidates by B3LYP-D4 in C-PCM water, in PySCF, 5 runs (3 to 17 atoms): 17 to 169 s each on 4 vCPUs (AMD EPYC).", "vibrations by B3LYP-D4 in C-PCM water, in PySCF (14 atoms): 147 s on 16 vCPUs (AMD EPYC).", "vibrations by B3LYP-D4 in C-PCM water, in PySCF, 4 runs (3 to 17 atoms): 7 to 412 s each on 4 vCPUs (AMD EPYC).", "search by a learned potential (OrbMol-v2) plus a model of solvation, 3 runs (3 to 10 atoms): 10 to 41 s each on 4 vCPUs (AMD EPYC)."]}